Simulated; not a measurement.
{"formula": "Ce7Ni3", "space_group": "P6_3mc", "property": "a calculation that gave no result", "of": "the elastic constants, and the bulk, shear and Young's moduli, in a hybrid", "method": {"name": "small strains in a hybrid, starting from the crystal as relaxed in HSEsol", "program": "dft", "in_general": "The crystal is strained slightly along each independent direction, in the hybrid that relaxed it and its own magnetic order. Each cell's atoms are relaxed on a coarse k-mesh, and r²SCAN's change of stress on a fine one corrects for that, except in a magnetic or correlated insulator, or where a strain nearly closes r²SCAN's gap. The moduli are Hill's means at 0 K. The DFT code relaxes the crystal and each strained cell's atoms, and gives the stresses. Our own scripts combine them and fit the constants."}, "notes": ["Its times may leave out other runs that it had begun."], "structure": {"cell": {"a": 9.772, "c": 6.372}, "sites": [["Ce", "2b", "1/3", "2/3", 0], ["Ce", "6c", 0.125, 0.875, 0.2287], ["Ce", "6c", 0.463, 0.537, 0.5399], ["Ni", "6c", 0.1875, 0.8125, 0.7668]], "relaxed_in": "HSEsol", "starting_structure": "a measured one from the Crystallography Open Database"}, "notes_on_the_results": {"notes": ["The electrons did not reach self-consistency."]}, "run_times": {"this_calculation": ["r²SCAN relaxation in a fixed cell for the elastic constants, with its SCF unconverged, 10 runs (20 atoms, 200 k-points, spin-polarised): 8.4 min to 1.7 h each on 16 vCPUs, summing to 5.5 h.", "r²SCAN relaxation in a fixed cell for the elastic constants, 3 runs (20 atoms, 200 k-points, spin-polarised): from 62 min (6 steps) to 1.8 h (7 steps) on 16 vCPUs (Intel Xeon), summing to 4.1 h.", "Together these used 155 vCPU-hours."]}}